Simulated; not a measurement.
{"series": "Core levels after adsorption of the methylsilanes on bare β-Si₃N₄(0001)", "what_changes": "the number of methyl groups", "about": "These values are gathered from the members' own records, and the series may have further members that aren't given here. A pair of members is compared in the methods that have both. The methods disagree on it if two put it in opposite orders, each by more than any stated margin, and it's otherwise too close to tell if one is within that margin. Signs are counted likewise. A percentage is null where the mean size is within the margin. Agreement between methods doesn't show that they're right.", "quantities": [{"quantity": "Si 2p3/2 binding energy from the clean face's vacuum level, in eV", "methods_and_checks": ["Plane-wave PAW DFT in VASP 6.6.1, as the difference of total energies with and without a core hole, corrected on a surface for the hole's periodic images. Each functional takes the same structure, which r²SCAN+rVV10 in our DFT code relaxed, mostly from a learned potential's proposal. Each element's binding energies are tied to one measured line, so the functionals' agreement on their size shows little, and it's their changes between members that test them. The runs have a frozen core, and on our test molecules r²SCAN's 2p shifts of Al, Si, P and S were on average 6 to 7% larger than all-electron PySCF's, by up to 0.6 eV, and some metals' were off by as large a share or more. A small shift whose initial- and final-state parts nearly cancel can be off by a larger one. A member with unlike atoms of an element gives the sort that its note names. Unless the quantity names an element, that atom can be of another element from one member to the next, as the one that binds comes first. Outside metals each face has its own zero, its vacuum level, so a change of binding energy between faces includes that of their potentials, and spectra wouldn't show it as it stands. Members can differ in their site and coverage, and their own records have the known errors."], "members": [{"member": "SiH4", "note": "2p3/2 of Si in SiH4, bonded to 4 H; its sort is unchecked against measurements", "r²SCAN": 106.73, "HSE06": 106.89, "PBEsol": 106.6}, {"member": "SiHMe3", "note": "2p3/2 of Si in SiHMe3, bonded to H and 3 C; its sort is unchecked against measurements", "r²SCAN": 106.86, "HSE06": 106.95, "PBEsol": 106.79}, {"member": "SiMe4", "note": "2p3/2 of Si in SiMe4, bonded to 4 C; its sort is unchecked against measurements", "r²SCAN": 106.66, "HSE06": 106.7, "PBEsol": 106.63}], "agreement": {"margin": 0.1, "all methods": {"on_each_member's_sign": {"agree": 3, "disagree": 0}, "on_each_pair's_order": {"agree": 1, "disagree": 0, "too_close_to_tell": 2}}, "HSE06 against r²SCAN": {"on_each_member's_sign": {"agree": 3, "disagree": 0}, "on_each_pair's_order": {"agree": 1, "disagree": 0, "too_close_to_tell": 2}, "mean_difference": 0.0967, "mean_absolute_difference_as_percent_of_the_mean_size": 0.1, "mean_absolute_difference_in_changes_between_members_as_percent_of_their_mean_size": 60.0}, "PBEsol against r²SCAN": {"on_each_member's_sign": {"agree": 3, "disagree": 0}, "on_each_pair's_order": {"agree": 2, "disagree": 0, "too_close_to_tell": 1}, "mean_difference": -0.0767, "mean_absolute_difference_as_percent_of_the_mean_size": 0.1, "mean_absolute_difference_in_changes_between_members_as_percent_of_their_mean_size": 50.0}}}, {"quantity": "shift of the named atom's line from the free molecule's, in eV", "methods_and_checks": ["Plane-wave PAW DFT in VASP 6.6.1, as the difference of total energies with and without a core hole, corrected on a surface for the hole's periodic images. Each functional takes the same structure, which r²SCAN+rVV10 in our DFT code relaxed, mostly from a learned potential's proposal. Each element's binding energies are tied to one measured line, so the functionals' agreement on their size shows little, and it's their changes between members that test them. The runs have a frozen core, and on our test molecules r²SCAN's 2p shifts of Al, Si, P and S were on average 6 to 7% larger than all-electron PySCF's, by up to 0.6 eV, and some metals' were off by as large a share or more. A small shift whose initial- and final-state parts nearly cancel can be off by a larger one. A member with unlike atoms of an element gives the sort that its note names. Unless the quantity names an element, that atom can be of another element from one member to the next, as the one that binds comes first. Outside metals each face has its own zero, its vacuum level, so a change of binding energy between faces includes that of their potentials, and spectra wouldn't show it as it stands. Members can differ in their site and coverage, and their own records have the known errors."], "members": [{"member": "SiH4", "note": "2p3/2 of Si in SiH4, bonded to 4 H; counted from free SiH4's Si bonded to 4 H; its sort is unchecked against measurements", "r²SCAN": -0.37, "HSE06": -0.21, "PBEsol": -0.5}, {"member": "SiHMe3", "note": "2p3/2 of Si in SiHMe3, bonded to H and 3 C; counted from free SiHMe3's Si bonded to H and 3 C; its sort is unchecked against measurements", "r²SCAN": 0.89, "HSE06": 0.97, "PBEsol": 0.8}, {"member": "SiMe4", "note": "2p3/2 of Si in SiMe4, bonded to 4 C; counted from free SiMe4's Si bonded to 4 C; its sort is unchecked against measurements", "r²SCAN": 0.96, "HSE06": 0.98, "PBEsol": 0.89}], "agreement": {"margin": 0.1, "all methods": {"on_each_member's_sign": {"agree": 3, "disagree": 0}, "on_each_pair's_order": {"agree": 2, "disagree": 0, "too_close_to_tell": 1}}, "HSE06 against r²SCAN": {"on_each_member's_sign": {"agree": 3, "disagree": 0}, "on_each_pair's_order": {"agree": 2, "disagree": 0, "too_close_to_tell": 1}, "mean_difference": 0.0867, "mean_absolute_difference_as_percent_of_the_mean_size": 11.7, "mean_absolute_difference_in_changes_between_members_as_percent_of_their_mean_size": 10.5}, "PBEsol against r²SCAN": {"on_each_member's_sign": {"agree": 3, "disagree": 0}, "on_each_pair's_order": {"agree": 2, "disagree": 0, "too_close_to_tell": 1}, "mean_difference": -0.0967, "mean_absolute_difference_as_percent_of_the_mean_size": 13.1, "mean_absolute_difference_in_changes_between_members_as_percent_of_their_mean_size": 4.5}}}, {"quantity": "shift from the substrate's own line, of a surface atom that the species has changed, in eV", "methods_and_checks": ["Plane-wave PAW DFT in VASP 6.6.1, as the difference of total energies with and without a core hole, corrected on a surface for the hole's periodic images. Each functional takes the same structure, which r²SCAN+rVV10 in our DFT code relaxed, mostly from a learned potential's proposal. Each element's binding energies are tied to one measured line, so the functionals' agreement on their size shows little, and it's their changes between members that test them. The runs have a frozen core, and on our test molecules r²SCAN's 2p shifts of Al, Si, P and S were on average 6 to 7% larger than all-electron PySCF's, by up to 0.6 eV, and some metals' were off by as large a share or more. A small shift whose initial- and final-state parts nearly cancel can be off by a larger one. A member with unlike atoms of an element gives the sort that its note names. Unless the quantity names an element, that atom can be of another element from one member to the next, as the one that binds comes first. Outside metals each face has its own zero, its vacuum level, so a change of binding energy between faces includes that of their potentials, and spectra wouldn't show it as it stands. Members can differ in their site and coverage, and their own records have the known errors."], "members": [{"member": "SiH4", "note": "2p3/2 of surface Si bonded to 3 N and H; its sort is unchecked against measurements", "r²SCAN": 0.11, "HSE06": 0.19, "PBEsol": 0.09}, {"member": "SiHMe3", "note": "2p3/2 of surface Si bonded to H and 3 N; its sort is unchecked against measurements", "r²SCAN": 0.07, "HSE06": 0.14, "PBEsol": 0.06}, {"member": "SiMe4", "note": "2p3/2 of surface Si bonded to 3 N, and to C of the species; its sort is unchecked against measurements", "r²SCAN": 0.02, "HSE06": 0.07, "PBEsol": 0.02}], "agreement": {"margin": 0.1, "all methods": {"on_each_member's_sign": {"agree": 0, "disagree": 0, "too_close_to_tell": 3}, "on_each_pair's_order": {"agree": 0, "disagree": 0, "too_close_to_tell": 3}}, "HSE06 against r²SCAN": {"on_each_member's_sign": {"agree": 1, "disagree": 0, "too_close_to_tell": 2}, "on_each_pair's_order": {"agree": 0, "disagree": 0, "too_close_to_tell": 3}, "mean_difference": 0.0667, "mean_absolute_difference_as_percent_of_the_mean_size": null, "mean_absolute_difference_in_changes_between_members_as_percent_of_their_mean_size": null}, "PBEsol against r²SCAN": {"on_each_member's_sign": {"agree": 0, "disagree": 0, "too_close_to_tell": 3}, "on_each_pair's_order": {"agree": 0, "disagree": 0, "too_close_to_tell": 3}, "mean_difference": -0.01, "mean_absolute_difference_as_percent_of_the_mean_size": null, "mean_absolute_difference_in_changes_between_members_as_percent_of_their_mean_size": null}}}, {"quantity": "C 1s binding energy from the clean face's vacuum level, in eV", "methods_and_checks": ["Plane-wave PAW DFT in VASP 6.6.1, as the difference of total energies with and without a core hole, corrected on a surface for the hole's periodic images. Each functional takes the same structure, which r²SCAN+rVV10 in our DFT code relaxed, mostly from a learned potential's proposal. Each element's binding energies are tied to one measured line, so the functionals' agreement on their size shows little, and it's their changes between members that test them. The runs have a frozen core, and on our test molecules r²SCAN's 2p shifts of Al, Si, P and S were on average 6 to 7% larger than all-electron PySCF's, by up to 0.6 eV, and some metals' were off by as large a share or more. A small shift whose initial- and final-state parts nearly cancel can be off by a larger one. A member with unlike atoms of an element gives the sort that its note names. Unless the quantity names an element, that atom can be of another element from one member to the next, as the one that binds comes first. Outside metals each face has its own zero, its vacuum level, so a change of binding energy between faces includes that of their potentials, and spectra wouldn't show it as it stands. Members can differ in their site and coverage, and their own records have the known errors."], "members": [{"member": "SiHMe3", "note": "1s of C in SiHMe3, bonded to 3 H and Si; its sort is unchecked against measurements", "r²SCAN": 290.1, "HSE06": 290.13, "PBEsol": 290.11}, {"member": "SiMe4", "note": "1s of C in SiMe4, bonded to 3 H and Si, and to Si of the surface; its sort is unchecked against measurements", "r²SCAN": 290.36, "HSE06": 290.37, "PBEsol": 290.4}], "agreement": {"margin": 0.1, "all methods": {"on_each_member's_sign": {"agree": 2, "disagree": 0}, "on_each_pair's_order": {"agree": 1, "disagree": 0}}, "HSE06 against r²SCAN": {"on_each_member's_sign": {"agree": 2, "disagree": 0}, "on_each_pair's_order": {"agree": 1, "disagree": 0}, "mean_difference": 0.02, "mean_absolute_difference_as_percent_of_the_mean_size": 0.0, "mean_absolute_difference_in_changes_between_members_as_percent_of_their_mean_size": 7.7}, "PBEsol against r²SCAN": {"on_each_member's_sign": {"agree": 2, "disagree": 0}, "on_each_pair's_order": {"agree": 1, "disagree": 0}, "mean_difference": 0.025, "mean_absolute_difference_as_percent_of_the_mean_size": 0.0, "mean_absolute_difference_in_changes_between_members_as_percent_of_their_mean_size": 11.5}}}]}